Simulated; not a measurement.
{"series": "A free film of tetragonal (P4₂/nmc) Hf0.5Zr0.5O2 with (100) faces, at its crystal's own lattice, bare", "what_changes": "the thickness", "about": "These values are gathered from the members' own records, and the series may have further members that aren't given here. A pair of members is compared in the methods that have both. The methods disagree on it if two put it in opposite orders, each by more than any stated margin, and it's otherwise too close to tell if one is within that margin. Signs are counted likewise. A percentage is null where the mean size is within the margin. Agreement between methods doesn't show that they're right.", "quantities": [{"quantity": "the mean surface energy of its two faces, in J/m²", "methods_and_checks": ["Single points, in VASP unless another code is named, on r²SCAN+rVV10 structures that the learned potential PET-MAD searched, at 0 K with static nuclei. One-shot HSE06 is HSE06's energy and levels on r²SCAN+rVV10's orbitals, without self-consistency. r²SCAN+rVV10's bare surface energies, as means over Wulff shapes, against 17 measured on oxides, nearly all by calorimetry on powders: 28% off on average (our mark is 25%), and 7 are too large in size; the changes between them are 79% off (mark 50%), and 37 of 49 go the right way. This missed our marks. The measurements disagree too: monoclinic ZrO2 has 3.45 J/m² by its heat of solution (Radha et al., 2009), and 1.93 by that of adsorbing water (Drazin and Castro, 2015). r²SCAN+rVV10's shifts of the outer atoms, against 18 from diffraction on TiO2, Al2O3, MgO and ZnO: 64% off on average (our mark is 40%), and 12 are too large in size; 16 of 18 have the right sign. This missed our marks. A search with twice the effort, from another seed, found a lower form, by over 0.02 J/m², in 0 of 40 bare films that keep their phase. The largest gain was 0.00 J/m², or 0% of their mean surface energy. The records give the forms so found, but a film with no such start may have missed as much."], "members": [{"member": "3 layers", "note": "It has left its phase, as it was cut."}, {"member": "4 layers", "note": "It has left its phase, as it was cut."}, {"member": "5 layers", "note": "A film that we count as having left this phase is 0.14 J/m² lower in r²SCAN+rVV10. Any faces with which it leaves its phase are passed over, so its faces needn't be those that it has at other thicknesses.", "r²SCAN+rVV10": 1.897, "r²SCAN": 1.657, "PBEsol": 1.548, "LDA": 1.776, "one-shot HSE06": 1.554, "HSE06": 1.55}, {"member": "6 layers", "note": "It has left its phase, as it was cut."}, {"member": "7 layers", "note": "A film that we count as having left this phase is 0.14 J/m² lower in r²SCAN+rVV10. Any faces with which it leaves its phase are passed over, so its faces needn't be those that it has at other thicknesses. The lowest form with which it passes our marks differs from those of the like films of HfO2 and ZrO2.", "r²SCAN+rVV10": 1.924, "r²SCAN": 1.667, "PBEsol": 1.573, "LDA": 1.852, "one-shot HSE06": 1.558, "HSE06": 1.556}, {"member": "8 layers", "note": "A film that we count as having left this phase is 0.30 J/m² lower in r²SCAN+rVV10. Any faces with which it leaves its phase are passed over, so its faces needn't be those that it has at other thicknesses.", "r²SCAN+rVV10": 1.901, "r²SCAN": 1.646, "PBEsol": 1.55, "LDA": 1.832, "one-shot HSE06": 1.544, "HSE06": 1.543}, {"member": "10 layers", "note": "A film that we count as having left this phase is 0.26 J/m² lower in r²SCAN+rVV10. Any faces with which it leaves its phase are passed over, so its faces needn't be those that it has at other thicknesses.", "r²SCAN+rVV10": 1.903, "r²SCAN": 1.646, "PBEsol": 1.554, "LDA": 1.829, "one-shot HSE06": 1.539}, {"member": "12 layers", "r²SCAN+rVV10": 1.668, "r²SCAN": 1.384, "PBEsol": 1.278, "LDA": 1.55, "one-shot HSE06": 1.236}, {"member": "16 layers", "r²SCAN+rVV10": 1.683, "r²SCAN": 1.405, "PBEsol": 1.297, "LDA": 1.56, "one-shot HSE06": 1.262}], "agreement": {"margin": 0.02, "all methods": {"on_each_member's_sign": {"agree": 6, "disagree": 0}, "on_each_pair's_order": {"agree": 8, "disagree": 0, "too_close_to_tell": 7}}, "r²SCAN against r²SCAN+rVV10": {"on_each_member's_sign": {"agree": 6, "disagree": 0}, "on_each_pair's_order": {"agree": 10, "disagree": 0, "too_close_to_tell": 5}, "mean_difference": -0.262, "mean_absolute_difference_as_percent_of_the_mean_size": 14.3, "mean_absolute_difference_in_changes_between_members_as_percent_of_their_mean_size": 14.9}, "PBEsol against r²SCAN+rVV10": {"on_each_member's_sign": {"agree": 6, "disagree": 0}, "on_each_pair's_order": {"agree": 10, "disagree": 0, "too_close_to_tell": 5}, "mean_difference": -0.363, "mean_absolute_difference_as_percent_of_the_mean_size": 19.8, "mean_absolute_difference_in_changes_between_members_as_percent_of_their_mean_size": 16.3}, "LDA against r²SCAN+rVV10": {"on_each_member's_sign": {"agree": 6, "disagree": 0}, "on_each_pair's_order": {"agree": 10, "disagree": 0, "too_close_to_tell": 5}, "mean_difference": -0.0962, "mean_absolute_difference_as_percent_of_the_mean_size": 5.3, "mean_absolute_difference_in_changes_between_members_as_percent_of_their_mean_size": 23.7}, "one-shot HSE06 against r²SCAN+rVV10": {"on_each_member's_sign": {"agree": 6, "disagree": 0}, "on_each_pair's_order": {"agree": 8, "disagree": 0, "too_close_to_tell": 7}, "mean_difference": -0.381, "mean_absolute_difference_as_percent_of_the_mean_size": 20.8, "mean_absolute_difference_in_changes_between_members_as_percent_of_their_mean_size": 32.9}, "HSE06 against r²SCAN+rVV10": {"on_each_member's_sign": {"agree": 3, "disagree": 0}, "on_each_pair's_order": {"agree": 0, "disagree": 0, "too_close_to_tell": 3}, "mean_difference": -0.358, "mean_absolute_difference_as_percent_of_the_mean_size": 18.8, "mean_absolute_difference_in_changes_between_members_as_percent_of_their_mean_size": null}}}, {"quantity": "the film's energy over the compound's usual crystal, in meV per cation", "methods_and_checks": ["Single points, in VASP unless another code is named, on r²SCAN+rVV10 structures that the learned potential PET-MAD searched, at 0 K with static nuclei. One-shot HSE06 is HSE06's energy and levels on r²SCAN+rVV10's orbitals, without self-consistency. r²SCAN+rVV10's bare surface energies, as means over Wulff shapes, against 17 measured on oxides, nearly all by calorimetry on powders: 28% off on average (our mark is 25%), and 7 are too large in size; the changes between them are 79% off (mark 50%), and 37 of 49 go the right way. This missed our marks. The measurements disagree too: monoclinic ZrO2 has 3.45 J/m² by its heat of solution (Radha et al., 2009), and 1.93 by that of adsorbing water (Drazin and Castro, 2015). r²SCAN+rVV10's shifts of the outer atoms, against 18 from diffraction on TiO2, Al2O3, MgO and ZnO: 64% off on average (our mark is 40%), and 12 are too large in size; 16 of 18 have the right sign. This missed our marks. A search with twice the effort, from another seed, found a lower form, by over 0.02 J/m², in 0 of 40 bare films that keep their phase. The largest gain was 0.00 J/m², or 0% of their mean surface energy. The records give the forms so found, but a film with no such start may have missed as much."], "members": [{"member": "3 layers", "note": "It has left its phase, as it was cut.", "r²SCAN+rVV10": 1361.2, "r²SCAN": 1185.1, "PBEsol": 1124.9, "LDA": 1338.3, "one-shot HSE06": 1080.1, "HSE06": 1079.4}, {"member": "4 layers", "note": "It has left its phase, as it was cut.", "r²SCAN+rVV10": 950.9, "r²SCAN": 826.1, "PBEsol": 755.4, "LDA": 867.4, "one-shot HSE06": 759.9, "HSE06": 756.6}, {"member": "5 layers", "note": "A film that we count as having left this phase is 0.14 J/m² lower in r²SCAN+rVV10. Any faces with which it leaves its phase are passed over, so its faces needn't be those that it has at other thicknesses.", "r²SCAN+rVV10": 972.9, "r²SCAN": 880.9, "PBEsol": 823.3, "LDA": 907.0, "one-shot HSE06": 845.3, "HSE06": 842.2}, {"member": "6 layers", "note": "It has left its phase, as it was cut.", "r²SCAN+rVV10": 695.6, "r²SCAN": 610.8, "PBEsol": 560.4, "LDA": 634.9, "one-shot HSE06": 566.4, "HSE06": 563.8}, {"member": "7 layers", "note": "A film that we count as having left this phase is 0.14 J/m² lower in r²SCAN+rVV10. Any faces with which it leaves its phase are passed over, so its faces needn't be those that it has at other thicknesses. The lowest form with which it passes our marks differs from those of the like films of HfO2 and ZrO2.", "r²SCAN+rVV10": 730.7, "r²SCAN": 664.9, "PBEsol": 626.9, "LDA": 697.0, "one-shot HSE06": 640.9, "HSE06": 639.0}, {"member": "8 layers", "note": "A film that we count as having left this phase is 0.30 J/m² lower in r²SCAN+rVV10. Any faces with which it leaves its phase are passed over, so its faces needn't be those that it has at other thicknesses.", "r²SCAN+rVV10": 644.7, "r²SCAN": 590.0, "PBEsol": 555.1, "LDA": 614.6, "one-shot HSE06": 572.2, "HSE06": 570.9}, {"member": "10 layers", "note": "A film that we count as having left this phase is 0.26 J/m² lower in r²SCAN+rVV10. Any faces with which it leaves its phase are passed over, so its faces needn't be those that it has at other thicknesses.", "r²SCAN+rVV10": 535.1, "r²SCAN": 494.7, "PBEsol": 466.4, "LDA": 507.9, "one-shot HSE06": 481.8}, {"member": "12 layers", "r²SCAN+rVV10": 416.4, "r²SCAN": 380.7, "PBEsol": 353.1, "LDA": 383.6, "one-shot HSE06": 364.1}, {"member": "16 layers", "r²SCAN+rVV10": 338.0, "r²SCAN": 317.0, "PBEsol": 294.4, "LDA": 310.3, "one-shot HSE06": 308.1}], "agreement": {"margin": 3.0, "all methods": {"on_each_member's_sign": {"agree": 9, "disagree": 0}, "on_each_pair's_order": {"agree": 35, "disagree": 1}}, "r²SCAN against r²SCAN+rVV10": {"on_each_member's_sign": {"agree": 9, "disagree": 0}, "on_each_pair's_order": {"agree": 36, "disagree": 0}, "mean_difference": -77.3, "mean_absolute_difference_as_percent_of_the_mean_size": 10.5, "mean_absolute_difference_in_changes_between_members_as_percent_of_their_mean_size": 15.3}, "PBEsol against r²SCAN+rVV10": {"on_each_member's_sign": {"agree": 9, "disagree": 0}, "on_each_pair's_order": {"agree": 36, "disagree": 0}, "mean_difference": -121.0, "mean_absolute_difference_as_percent_of_the_mean_size": 16.3, "mean_absolute_difference_in_changes_between_members_as_percent_of_their_mean_size": 20.6}, "LDA against r²SCAN+rVV10": {"on_each_member's_sign": {"agree": 9, "disagree": 0}, "on_each_pair's_order": {"agree": 36, "disagree": 0}, "mean_difference": -42.7, "mean_absolute_difference_as_percent_of_the_mean_size": 5.8, "mean_absolute_difference_in_changes_between_members_as_percent_of_their_mean_size": 6.4}, "one-shot HSE06 against r²SCAN+rVV10": {"on_each_member's_sign": {"agree": 9, "disagree": 0}, "on_each_pair's_order": {"agree": 35, "disagree": 1}, "mean_difference": -114.0, "mean_absolute_difference_as_percent_of_the_mean_size": 15.4, "mean_absolute_difference_in_changes_between_members_as_percent_of_their_mean_size": 24.4}, "HSE06 against r²SCAN+rVV10": {"on_each_member's_sign": {"agree": 6, "disagree": 0}, "on_each_pair's_order": {"agree": 14, "disagree": 1}, "mean_difference": -151.0, "mean_absolute_difference_as_percent_of_the_mean_size": 16.9, "mean_absolute_difference_in_changes_between_members_as_percent_of_their_mean_size": 29.1}}}, {"quantity": "the film's gap, in eV", "methods_and_checks": ["Single points, in VASP unless another code is named, on r²SCAN+rVV10 structures that the learned potential PET-MAD searched, at 0 K with static nuclei. One-shot HSE06 is HSE06's energy and levels on r²SCAN+rVV10's orbitals, without self-consistency. The crystals' ionisation energies in HSE06, one-shot or self-consistent, against 9 from photoemission on oxides and GaN: 7% off on average (our mark is 10%), and 3 are too large in size; the changes between them are 71% off (mark 50%), and 24 of 27 go the right way. This missed our marks. A search with twice the effort, from another seed, found a lower form, by over 0.02 J/m², in 0 of 40 bare films that keep their phase. The largest gain was 0.00 J/m², or 0% of their mean surface energy. The records give the forms so found, but a film with no such start may have missed as much. One-shot gaps are wider than self-consistent ones by 10% in TiO2, 32% in CeO2, and within 5% of them in our other compounds that had both."], "members": [{"member": "3 layers", "note": "It has left its phase, as it was cut.", "r²SCAN+rVV10": 4.58, "one-shot HSE06": 5.76, "HSE06": 5.64}, {"member": "4 layers", "note": "It has left its phase, as it was cut.", "r²SCAN+rVV10": 4.03, "one-shot HSE06": 5.21, "HSE06": 5.11}, {"member": "5 layers", "note": "A film that we count as having left this phase is 0.14 J/m² lower in r²SCAN+rVV10. Any faces with which it leaves its phase are passed over, so its faces needn't be those that it has at other thicknesses.", "r²SCAN+rVV10": 3.58, "one-shot HSE06": 4.75, "HSE06": 4.62}, {"member": "6 layers", "note": "It has left its phase, as it was cut.", "r²SCAN+rVV10": 4.04, "one-shot HSE06": 5.23, "HSE06": 5.12}, {"member": "7 layers", "note": "A film that we count as having left this phase is 0.14 J/m² lower in r²SCAN+rVV10. Any faces with which it leaves its phase are passed over, so its faces needn't be those that it has at other thicknesses. The lowest form with which it passes our marks differs from those of the like films of HfO2 and ZrO2.", "r²SCAN+rVV10": 3.54, "one-shot HSE06": 4.75, "HSE06": 4.63}, {"member": "8 layers", "note": "A film that we count as having left this phase is 0.30 J/m² lower in r²SCAN+rVV10. Any faces with which it leaves its phase are passed over, so its faces needn't be those that it has at other thicknesses.", "r²SCAN+rVV10": 3.65, "one-shot HSE06": 4.87, "HSE06": 4.75}, {"member": "10 layers", "note": "A film that we count as having left this phase is 0.26 J/m² lower in r²SCAN+rVV10. Any faces with which it leaves its phase are passed over, so its faces needn't be those that it has at other thicknesses.", "r²SCAN+rVV10": 3.69, "one-shot HSE06": 4.92}, {"member": "12 layers", "r²SCAN+rVV10": 3.98, "one-shot HSE06": 5.17}, {"member": "16 layers", "r²SCAN+rVV10": 3.98, "one-shot HSE06": 5.17}], "agreement": {"margin": 0.05, "all methods": {"on_each_member's_sign": {"agree": 9, "disagree": 0}, "on_each_pair's_order": {"agree": 30, "disagree": 0, "too_close_to_tell": 6}}, "one-shot HSE06 against r²SCAN+rVV10": {"on_each_member's_sign": {"agree": 9, "disagree": 0}, "on_each_pair's_order": {"agree": 30, "disagree": 0, "too_close_to_tell": 6}, "mean_difference": 1.2, "mean_absolute_difference_as_percent_of_the_mean_size": 30.7, "mean_absolute_difference_in_changes_between_members_as_percent_of_their_mean_size": 6.4}, "HSE06 against r²SCAN+rVV10": {"on_each_member's_sign": {"agree": 6, "disagree": 0}, "on_each_pair's_order": {"agree": 13, "disagree": 0, "too_close_to_tell": 2}, "mean_difference": 1.07, "mean_absolute_difference_as_percent_of_the_mean_size": 27.5, "mean_absolute_difference_in_changes_between_members_as_percent_of_their_mean_size": 5.6}}}, {"quantity": "the crystal's ionisation energy through the film's faces, as their mean, in eV", "methods_and_checks": ["Single points, in VASP unless another code is named, on r²SCAN+rVV10 structures that the learned potential PET-MAD searched, at 0 K with static nuclei. One-shot HSE06 is HSE06's energy and levels on r²SCAN+rVV10's orbitals, without self-consistency. The crystals' ionisation energies in HSE06, one-shot or self-consistent, against 9 from photoemission on oxides and GaN: 7% off on average (our mark is 10%), and 3 are too large in size; the changes between them are 71% off (mark 50%), and 24 of 27 go the right way. This missed our marks. A search with twice the effort, from another seed, found a lower form, by over 0.02 J/m², in 0 of 40 bare films that keep their phase. The largest gain was 0.00 J/m², or 0% of their mean surface energy. The records give the forms so found, but a film with no such start may have missed as much. One-shot gaps are wider than self-consistent ones by 10% in TiO2, 32% in CeO2, and within 5% of them in our other compounds that had both."], "members": [{"member": "3 layers", "note": "It has left its phase, as it was cut."}, {"member": "4 layers", "note": "It has left its phase, as it was cut."}, {"member": "5 layers", "note": "A film that we count as having left this phase is 0.14 J/m² lower in r²SCAN+rVV10. Any faces with which it leaves its phase are passed over, so its faces needn't be those that it has at other thicknesses.", "r²SCAN+rVV10": 6.21, "one-shot HSE06": 6.91, "HSE06": 6.84}, {"member": "6 layers", "note": "It has left its phase, as it was cut."}, {"member": "7 layers", "note": "A film that we count as having left this phase is 0.14 J/m² lower in r²SCAN+rVV10. Any faces with which it leaves its phase are passed over, so its faces needn't be those that it has at other thicknesses. The lowest form with which it passes our marks differs from those of the like films of HfO2 and ZrO2.", "r²SCAN+rVV10": 7.12, "one-shot HSE06": 7.83, "HSE06": 7.8}, {"member": "8 layers", "note": "A film that we count as having left this phase is 0.30 J/m² lower in r²SCAN+rVV10. Any faces with which it leaves its phase are passed over, so its faces needn't be those that it has at other thicknesses.", "r²SCAN+rVV10": 7.23, "one-shot HSE06": 7.93, "HSE06": 7.9}, {"member": "10 layers", "note": "A film that we count as having left this phase is 0.26 J/m² lower in r²SCAN+rVV10. Any faces with which it leaves its phase are passed over, so its faces needn't be those that it has at other thicknesses.", "r²SCAN+rVV10": 7.1, "one-shot HSE06": 7.8}, {"member": "12 layers", "r²SCAN+rVV10": 6.24, "one-shot HSE06": 6.94}, {"member": "16 layers", "r²SCAN+rVV10": 6.2, "one-shot HSE06": 6.9}], "agreement": {"margin": 0.05, "all methods": {"on_each_member's_sign": {"agree": 6, "disagree": 0}, "on_each_pair's_order": {"agree": 11, "disagree": 0, "too_close_to_tell": 4}}, "one-shot HSE06 against r²SCAN+rVV10": {"on_each_member's_sign": {"agree": 6, "disagree": 0}, "on_each_pair's_order": {"agree": 11, "disagree": 0, "too_close_to_tell": 4}, "mean_difference": 0.702, "mean_absolute_difference_as_percent_of_the_mean_size": 10.5, "mean_absolute_difference_in_changes_between_members_as_percent_of_their_mean_size": 0.6}, "HSE06 against r²SCAN+rVV10": {"on_each_member's_sign": {"agree": 3, "disagree": 0}, "on_each_pair's_order": {"agree": 3, "disagree": 0}, "mean_difference": 0.66, "mean_absolute_difference_as_percent_of_the_mean_size": 9.6, "mean_absolute_difference_in_changes_between_members_as_percent_of_their_mean_size": 4.9}}}, {"quantity": "the mean surface stress, in N/m", "methods_and_checks": ["Single points, in VASP unless another code is named, on r²SCAN+rVV10 structures that the learned potential PET-MAD searched, at 0 K with static nuclei. One-shot HSE06 is HSE06's energy and levels on r²SCAN+rVV10's orbitals, without self-consistency. It hasn't been checked against measurements. A search with twice the effort, from another seed, found a lower form, by over 0.02 J/m², in 0 of 40 bare films that keep their phase. The largest gain was 0.00 J/m², or 0% of their mean surface energy. The records give the forms so found, but a film with no such start may have missed as much."], "members": [{"member": "3 layers", "note": "It has left its phase, as it was cut."}, {"member": "4 layers", "note": "It has left its phase, as it was cut."}, {"member": "5 layers", "note": "A film that we count as having left this phase is 0.14 J/m² lower in r²SCAN+rVV10. Any faces with which it leaves its phase are passed over, so its faces needn't be those that it has at other thicknesses.", "r²SCAN+rVV10": 3.48}, {"member": "6 layers", "note": "It has left its phase, as it was cut."}, {"member": "7 layers", "note": "A film that we count as having left this phase is 0.14 J/m² lower in r²SCAN+rVV10. Any faces with which it leaves its phase are passed over, so its faces needn't be those that it has at other thicknesses. The lowest form with which it passes our marks differs from those of the like films of HfO2 and ZrO2.", "r²SCAN+rVV10": 4.45}, {"member": "8 layers", "note": "A film that we count as having left this phase is 0.30 J/m² lower in r²SCAN+rVV10. Any faces with which it leaves its phase are passed over, so its faces needn't be those that it has at other thicknesses.", "r²SCAN+rVV10": 5.2}, {"member": "10 layers", "note": "A film that we count as having left this phase is 0.26 J/m² lower in r²SCAN+rVV10. Any faces with which it leaves its phase are passed over, so its faces needn't be those that it has at other thicknesses.", "r²SCAN+rVV10": 5.28}, {"member": "12 layers", "r²SCAN+rVV10": 1.72}, {"member": "16 layers", "r²SCAN+rVV10": 1.95}]}]}